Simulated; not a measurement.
{"formula": "SrGdAgTe3", "space_group": "Cmcm", "property": "effective masses", "method": {"name": "r²SCAN+rVV10 without spin–orbit coupling or phonons, as the bare bands' conductivity masses, averaged over each edge's carriers at 300 K", "program": "The DFT code and BoltzTraP2 26.3.1", "known_error": "We have no test on magnets, whose masses depend strongly on the functional."}, "notes": ["A carrier's mass is the harmonic mean over directions.", "The distance to the next band is the least at one k-point, among the states within 0.1 eV of the edge.", "Spin–orbit coupling on its heavy atoms can change the masses markedly.", "The moments are held in their order, which a real crystal may have lost at 300 K. Another order, even of nearly the same energy, can halve or double a heavy mass.", "The remaining notes are on the crystal's structure and ground state.", "Without spin–orbit coupling, a narrow gap in r²SCAN+rVV10 of a compound of Sb, Te, Hg or Tl can be too wide as well as too narrow.", "With spin–orbit coupling a gap in r²SCAN+rVV10 is usually too narrow, so it needn't be nearer the real one than the gap without.", "r²SCAN+rVV10 can choose the wrong magnetic order, or give one to a crystal that really has none."], "caution": "The crystal's structure or ground state is in some doubt; see the notes after the results.", "structure": {"cell": {"a": 4.423, "b": 14.693, "c": 11.404}, "sites": [["Ag", "4c", 0, 0.4725, 0.25], ["Sr", "4c", 0, 0.7595, 0.25], ["Gd", "4a", 0, 0, 0], ["Te", "4c", 0, 0.0896, 0.25], ["Te", "8f", 0, 0.3566, 0.0576]], "relaxed_in": "r²SCAN+rVV10", "starting_structure": "a calculated one from the Alexandria database"}, "values": {"electron_mass_mₑ": 0.82, "electron_masses_by_direction_mₑ": {"along a": 0.47, "along b": 1.2, "along c": 1.4}, "electron_density_of_states_mass_mₑ": 0.9, "effective_density_of_conduction_states_at_300_K_per_cm3": 2.2e+19, "distance_to_the_next_conduction_band_of_its_spin_eV": 0.1, "hole_mass_mₑ": 0.63, "hole_masses_by_direction_mₑ": {"along c": 0.44, "along a": 0.6, "along b": 1.2}, "hole_density_of_states_mass_mₑ": 0.94, "effective_density_of_valence_states_at_300_K_per_cm3": 2.3e+19, "distance_to_the_next_valence_band_of_its_spin_eV": 0.0}, "ground_state": {"method": "r²SCAN+rVV10", "program": "dft", "energy_above_hull_meV_per_atom": 0, "magnetic_order": "antiferromagnetic", "kind_of_order_is_decided_in_this_method": false}, "notes_on_the_results": {"notes": ["The magnetic cell is twice as large as the crystal's primitive cell. That folds the bands, so the next band can be the same one, brought from another wavevector.", "The remaining notes are on the crystal's structure and ground state.", "The magnetic order is undecided, since the lowest states are too close to rank with confidence.", "The gap depends on the order: in r²SCAN+rVV10 and on the same k-points, another state, with a net moment of 7.0 μB per formula unit, has a gap that is 0.29 eV narrower.", "The ground state's band edges weren't searched for again with spin–orbit coupling, so its gap with that may be too wide."]}, "run_times": {"this_property": ["r²SCAN+rVV10 single point with band energies, 8 runs (24 atoms, 72 k-points, spin-polarised): from 57 s (bands at 32 k-points) to 7.2 min (bands at 160 k-points) on 16 vCPUs, summing to 35 min.", "BoltzTraP2, band interpolation and Boltzmann transport (24 atoms, 40 bands, 572 irreducible k-points): 38 s on 4 vCPUs (AMD EPYC).", "Together these used 9.3 vCPU-hours."]}}